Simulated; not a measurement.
{"formula": "YCu4Zn8", "space_group": "I4/mmm", "property": "plasma frequency and Fermi velocity", "method": {"name": "r²SCAN", "program": "The DFT code and BoltzTraP2 26.3.1", "known_error": "In our tests on 28 metals, its plasma frequencies missed the measured ones by 13% in the median and were mostly too high, most of all in the magnets Fe and FeSn, at 1.7 and 2.6 times the measured."}, "notes": ["BoltzTraP2 interpolated the bands from 1881 irreducible k-points. The sums over the Fermi surface are at 300 K, without spin–orbit coupling. The plasma frequency is Drude's, unscreened. All electrons are taken to have one mean free path λ, which isn't calculated. Correlations that make electrons heavier are left out."], "structure": {"cell": {"a": 8.689, "c": 4.895}, "sites": [["Y", "2a", 0, 0, 0], ["Cu", "8f", 0.25, 0.25, 0.25], ["Zn", "8i", 0.3493, 0, 0], ["Zn", "8j", 0.2798, 0.5, 0]], "relaxed_in": "r²SCAN", "starting_structure": "a calculated one from the Alexandria database"}, "values": {"plasma_frequency_eV": 4.94, "rms_fermi_velocity_1e5_m_per_s": 5.63, "resistivity_times_mean_free_path_1e-16_ohm_m2": 12.3, "lowest_plasma_frequency_eV": 4.81, "highest_plasma_frequency_eV": 5.19, "resistivity_times_mean_free_path_along_best_axis_1e-16_ohm_m2": 11.3, "resistivity_times_mean_free_path_along_worst_axis_1e-16_ohm_m2": 12.8}, "ground_state": {"method": "r²SCAN", "program": "dft", "energy_above_hull_meV_per_atom": 14, "magnetic_order": "none"}, "notes_on_the_results": {"notes": ["The plasma frequency is 4.81 eV in the ab plane and 5.19 along c, with a root mean square of 4.94. On their own k-mesh, these sums have 0.42 states per eV and atom at the Fermi level.", "The resistivity times λ is 12.8 × 10⁻¹⁶ Ω m² in the ab plane and 11.3 along c, with a harmonic mean of 12.3."]}, "run_times": {"this_property": ["r²SCAN single point with band energies (13 atoms, 256 k-points, bands at 51 k-points): 22 s on 4 vCPUs (AMD EPYC).", "r²SCAN single point with band energies, 9 runs (13 atoms, 256 k-points): from 9 s (bands at 120 k-points) to 32 s (bands at 940 k-points) on 16 vCPUs (AMD EPYC), summing to 3.5 min.", "BoltzTraP2, band interpolation and Boltzmann transport, 5 runs (13 atoms, 8 bands): from 6 s (51 irreducible k-points) to 35 s (1,881 irreducible k-points) on 4 vCPUs (AMD EPYC), summing to 70 s.", "Together these used 62 vCPU-minutes."]}}